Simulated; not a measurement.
{"formula": "Rb2K3IrO6", "space_group": "C2/m", "property": "a calculation that gave no result", "of": {"calculation": "magnetocrystalline anisotropy", "settings": {"functional": "r2SCAN", "self-consistent": false}}, "method": {"name": "magnetocrystalline anisotropy, for the crystal as relaxed in r²SCAN", "program": "dft"}, "notes": ["The remaining notes are on the crystal's structure and ground state.", "The magnetic orders were compared without spin–orbit coupling, which is strong on Ir, and can change which is lowest.", "r²SCAN can choose the wrong magnetic order, or give one to a crystal that really has none."], "caution": "The crystal's structure or ground state is in some doubt; see the notes after the results.", "structure": {"cell": {"a": 6.577, "b": 11.34, "c": 6.16, "beta": 111.33}, "sites": [["Rb", "4g", 0, 0.167, 0], ["K", "2c", 0, 0, 0.5], ["K", "4h", 0, 0.3394, 0.5], ["Ir", "2b", 0, 0.5, 0], ["O", "4i", 0.3254, 0, 0.1875], ["O", "8j", 0.1849, 0.3797, 0.1986]], "relaxed_in": "r²SCAN", "starting_structure": "a calculated one from the Alexandria database"}, "ground_state": {"method": "r²SCAN", "program": "dft", "energy_above_hull_meV_per_atom": 13, "magnetic_order": "antiferromagnetic"}, "notes_on_the_results": {"notes": ["The anisotropy is not settled, since second variation couldn't be solved, and self-consistent runs alone aren't made for an order of so low a symmetry. The finest k-mesh has 40 points, with a smearing of 0.05 eV.", "The remaining notes are on the crystal's structure and ground state.", "In its magnetic order, a distortion strains the crystal by up to 0.3% and shifts atoms by up to 0.05 Å, which is averaged out in the structure that is given.", "Without a U, the gap in r²SCAN of a compound with moments on an open d shell can be several times too narrow."]}, "run_times": {"this_calculation": ["r²SCAN single point with force-theorem magnetic anisotropy, stopped by an error (24 atoms, 40 k-points, spin-polarised): 1.8 min on 16 vCPUs (Intel Xeon).", "r²SCAN single point (24 atoms, 40 k-points, spin-polarised): 49 s on 16 vCPUs (Intel Xeon).", "pymatgen, Ewald sums of magnetic dipoles: 1 s on 4 vCPUs (AMD EPYC).", "Together these used 41 vCPU-minutes."]}}